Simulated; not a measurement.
{"formula": "Sr2Zn2O2TeSe", "space_group": "P3m1", "property": "Seebeck coefficient against doping and temperature", "of": {"carriers": "holes"}, "method": {"name": "Boltzmann equation at a constant relaxation time, on r²SCAN's bands with spin–orbit coupling", "program": "The DFT code and BoltzTraP2 26.3.1", "known_error": "In our only tests with gaps over 1 eV in r²SCAN, on three oxides and TiCoSb, whose gaps reach 2.2 eV, it fell short of all 14 measured coefficients, typically by a third. Our checks add no k-points between the lines that a note describes, so a value can occasionally be off by several times what they show, above all where many bands cross near an edge, as in a supercell."}, "notes": ["Each mass is that of one parabolic band with as many holes and the same conductivity or Seebeck coefficient.", "While one sign of carrier conducts, the coefficient depends on how the relaxation time changes with energy, and not on its length. The second set of values has scattering in proportion to the density of states, which in doped crystals missed measurements by more, nearly always falling short, and sometimes had the wrong sign.", "The highest power factor is sought among the dopings of 10¹⁷ to 10²¹ per cm³ that give the coefficient the carriers' own sign, and leave the Fermi level within 0.5 eV of the gap.", "Doping only moves the Fermi level in the static crystal's bands, which is crude at 10²¹ per cm³. Phonon drag and polarons are left out, and whether the crystal can be so doped or so heated isn't calculated.", "The remaining notes are on the crystal's structure and ground state.", "The gap of an oxide of Zn, Cd, In or tetravalent Sn in r²SCAN is often half the real one.", "With spin–orbit coupling a gap in r²SCAN is usually too narrow, so it needn't be nearer the real one than the gap without."], "caution": "Some of these results are doubtful; see the notes after them.", "structure": {"cell": {"a": 4.108, "c": 12.067}, "sites": [["Sr", "1a", 0, 0, 0], ["Sr", "1b", "1/3", "2/3", 0.4803], ["Zn", "1c", "2/3", "1/3", 0.2718], ["Zn", "1c", "2/3", "1/3", 0.7916], ["O", "1c", "2/3", "1/3", 0.4283], ["O", "1c", "2/3", "1/3", 0.9483], ["Te", "1a", 0, 0, 0.6977], ["Se", "1b", "1/3", "2/3", 0.198]], "relaxed_in": "r²SCAN", "starting_structure": "a calculated one from the Open Quantum Materials Database"}, "values": {"net_doping_per_cm3": [1e+18, 1e+19, 1e+20, 1e+21], "seebeck_coefficient_microvolt_per_K": {"300 K": [424, 226, 53, null], "600 K": [486, 288, 100, null], "900 K": [526, 328, 139, null]}, "seebeck_coefficient_with_scattering_by_density_of_states_microvolt_per_K": {"300 K": [413, 215, 35, null], "600 K": [466, 267, 73, null], "900 K": [496, 299, 103, null]}, "seebeck_coefficient_by_axis_microvolt_per_K": {"a": {"300 K": [424, 226, 53, null], "600 K": [486, 288, 100, null], "900 K": [526, 328, 139, null]}, "c": {"300 K": [null, null, null, null], "600 K": [null, null, null, null], "900 K": [null, null, null, null]}}, "conductivity_over_relaxation_time_1e18_per_ohm_m_s": {"300 K": [0.079, 0.77, 6.2, null], "600 K": [0.068, 0.67, 5.6, null], "900 K": [0.058, 0.58, 5.0, null]}, "conductivity_over_relaxation_time_by_axis_1e18_per_ohm_m_s": {"a": {"300 K": [0.12, 1.2, 9.4, null], "600 K": [0.1, 1.0, 8.4, null], "900 K": [0.088, 0.86, 7.5, null]}, "c": {"300 K": [null, null, null, null], "600 K": [null, null, null, null], "900 K": [null, null, null, null]}}, "undoped_seebeck_coefficient_microvolt_per_K": {"600 K": -247, "900 K": -207}, "undoped_seebeck_coefficient_with_scattering_by_density_of_states_microvolt_per_K": {"600 K": -711, "900 K": -476}, "undoped_seebeck_coefficient_by_axis_microvolt_per_K": {"a": {"600 K": -180, "900 K": -170}, "c": {"600 K": -1144, "900 K": -794}}, "undoped_conductivity_over_relaxation_time_1e18_per_ohm_m_s": {"600 K": 2.6e-05, "900 K": 0.0022}, "undoped_conductivity_over_relaxation_time_by_axis_1e18_per_ohm_m_s": {"a": {"600 K": 3.7e-05, "900 K": 0.0032}, "c": {"600 K": 5.5e-06, "900 K": 0.0004}}, "undoped_carriers_of_each_sign_per_cm3": {"600 K": 150000000000000.0, "900 K": 1.4e+16}, "fermi_level_below_the_valence_band_top_eV": {"300 K": [-0.08, -0.01, 0.12, null], "600 K": [-0.19, -0.07, 0.1, null], "900 K": [-0.33, -0.15, 0.08, null]}, "conductivity_mass_in_electron_masses": {"300 K": [0.36, 0.36, 0.45, null], "600 K": [0.42, 0.42, 0.5, null], "900 K": [0.48, 0.49, 0.57, null]}, "seebeck_mass_in_electron_masses": {"300 K": [0.58, 0.56, 0.39, null], "600 K": [0.47, 0.46, 0.39, null], "900 K": [0.43, 0.43, 0.39, null]}, "highest_power_factor_over_relaxation_time_1e10_W_per_m_K2_s": {"300 K": 4.3, "600 K": 7.4, "900 K": 10}, "doping_at_that_power_factor_per_cm3": {"300 K": 2e+19, "600 K": 4e+19, "900 K": 6e+19}, "seebeck_coefficient_at_that_power_factor_microvolt_per_K": {"300 K": 172, "600 K": 178, "900 K": 178}, "gap_of_these_bands_eV": 1.23}, "ground_state": {"method": "r²SCAN", "program": "dft", "energy_above_hull_meV_per_atom": 13, "magnetic_order": "none"}, "notes_on_the_results": {"notes": ["The bands have a gap of 1.23 eV, against a gap of 1.49 eV without spin–orbit coupling.", "The sums count the calculated bands' states within 1.2 eV of the band edges, with BoltzTraP2's limit on the Fermi function's argument (fd._FD_XMAX) set to 60. For the second set, our script finds the mean squared velocity at each energy in bins of 0.005 meV, on up to eight randomly shifted k-meshes.", "BoltzTraP2 interpolated the bands from 395 k-points that symmetry leaves distinct, and misses further points near the edges by about 1 meV. The crystal's lattice planes lie up to 12.1 Å apart, so each k-point near a band edge was put on a line of 16 across the zone, at right angles to those planes. As a check, the sums were repeated with lines of half as many, and with a Fourier series that is smoother from one line to the next, each time with other random shifts. That changes the given tables of Seebeck coefficients and conductivities by 5% or less, with a coefficient's size taken as at least 86 μV/K and at most 500. Any that it changes by over 5%, or doesn't give, is null, as is an axis's coefficient wherever its conductivity is. So is any mass or power factor that rests on one, or itself changes by over 10%, or whose best doping isn't settled.", "The undoped values hang on the gap, and the coefficient above all on the assumption that electrons and holes have the same relaxation time. At 600 and 900 K they hold only for a perfect crystal, since a real one's defects can outnumber so few carriers. At 300 K so few carriers cross the gap that they aren't given.", "A Seebeck coefficient is also null where the Fermi level would lie over 0.5 eV beyond the gap, which wasn't calculated.", "The values without an axis are for grains of all orientations side by side. It can conduct under 5% as well along c as it does at best, so the coefficient there is of little use, and a few carriers of the other sign can set it."]}, "run_times": {"this_property": ["r²SCAN+SOC single point with band energies, 3 runs (8 atoms, 72 k-points): from 7 s (bands at 36 k-points) to 21 s (bands at 43 k-points) on 16 vCPUs, summing to 41 s.", "r²SCAN+SOC single point with band energies (8 atoms, 72 k-points, bands at 12 k-points): 40 s on 4 vCPUs (Intel Xeon).", "r²SCAN+SOC single point with band energies, 2 runs (8 atoms, 72 k-points): 2.8 min (bands at 154 k-points) and 5.0 min (bands at 153 k-points) on 4 vCPUs (Intel Xeon).", "BoltzTraP2, band interpolation and Boltzmann transport, 3 runs (8 atoms, 6 bands): from 16 s to 27 s (both of those: 395 irreducible k-points) on 4 vCPUs (AMD EPYC), summing to 65 s.", "Together these used 49 vCPU-minutes."]}}